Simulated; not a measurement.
{"formula": "C6O10N10F2", "space_group": "P2_1/c", "property": "effective masses", "method": {"name": "HSE06 without spin–orbit coupling or phonons, as the bare bands' conductivity masses, averaged over each edge's carriers at 300 K", "program": "dft", "known_error": "We have no test on bands so narrow, and in our tests on 15 crystals without moments and with gaps over 1 eV, HSE06's electron masses were typically 10% from the measured ones, while holes' are less sure."}, "notes": ["The remaining notes are on the crystal's structure and ground state.", "In a crystal of molecules, the gap in r²SCAN+rVV10 was typically 35 to 45% narrower than by G₀W₀ in our tests."], "caution": "Some of these results are doubtful; see the notes after them.", "values": {"electron_mass_mₑ": "over 50", "electron_mass_in_the_lightest_direction_mₑ": 20, "electron_mass_in_the_heaviest_direction_mₑ": "over 50", "electron_density_of_states_mass_mₑ": 23, "effective_density_of_conduction_states_at_300_K_per_cm3": 2.8e+21, "hole_mass_mₑ": 40, "hole_mass_in_the_lightest_direction_mₑ": 18, "hole_mass_in_the_heaviest_direction_mₑ": "over 50", "hole_density_of_states_mass_mₑ": 19, "effective_density_of_valence_states_at_300_K_per_cm3": 2.1e+21}, "structure": {"cell": {"a": 7.106, "b": 7.616, "c": 14.173, "beta": 118.44}, "sites": [["C", "4e", 0.1989, 0.138, 0.0081], ["C", "4e", 0.2331, 0.2422, 0.6908], ["C", "4e", 0.2761, 0.2463, 0.5982], ["O", "4e", 0.0645, 0.7098, 0.7813], ["O", "4e", 0.0718, 0.5762, 0.9191], ["O", "4e", 0.3355, 0.5391, 0.269], ["O", "4e", 0.4335, 0.1915, 0.5064], ["O", "4e", 0.4395, 0.6761, 0.6585], ["N", "4e", 0.0072, 0.1691, 0.6599], ["N", "4e", 0.049, 0.0045, 0.973], ["N", "4e", 0.3003, 0.1746, 0.9537], ["N", "4e", 0.3932, 0.1119, 0.7766], ["N", "4e", 0.4189, 0.1431, 0.5955], ["F", "4e", 0.2566, 0.1048, 0.2386]], "relaxed_in": "r²SCAN+rVV10", "starting_structure": "a measured one from the Crystallography Open Database"}, "ground_state": {"method": "r²SCAN+rVV10", "program": "dft", "energy_above_hull_meV_per_atom": 909, "magnetic_order": "none"}, "notes_on_the_results": {"notes": ["Electrons at 300 K, from the DFT code's levels in HSE06, without spin–orbit coupling, which in r²SCAN hardly moves the levels near the edge. The sums are on a k-mesh of 64 points, which is filled where there are carriers. HSE06's levels were found at 18 distinct points, and give a gap of 3.91 eV. The electrons lie in one valley at Γ.", "Over all their valleys, the conductivity mass is 20.4 mₑ along a, 690 along b and over 1000 normal to the ab plane, with a harmonic mean of 59. The density-of-states mass is 23.3 mₑ, and so the complexity factor is 0.2, which is that mass over the conductivity mass's harmonic mean in all three directions, both unrounded, to the power 3/2. Somewhere among the calculated states within 0.1 eV of the edge, the band meets the next.", "A mass over 50 mₑ is only rough.", "The sums are corrected by the error that their k-mesh leaves in r²SCAN, which changes the mean mass by 12%.", "Holes at 300 K, from the DFT code's levels in HSE06, without spin–orbit coupling, which in r²SCAN hardly moves the levels near the edge. The sums are on a k-mesh of 64 points, which is filled where there are carriers. HSE06's levels were found at 23 distinct points, and give a gap of 3.91 eV. The holes lie in one valley at Γ.", "Over all their valleys, the conductivity mass is 17.7 mₑ at 30° from the normal to the bc plane, 65 along b and 390 at 30° from c, with a harmonic mean of 40.3. The density-of-states mass is 19.1 mₑ, and so the complexity factor is 0.3, which is that mass over the conductivity mass's harmonic mean in all three directions, both unrounded, to the power 3/2. Somewhere among the calculated states within 0.1 eV of the edge, the band meets the next.", "The sums are corrected by the error that their k-mesh leaves in r²SCAN, which changes the mean mass by 13%.", "Real carriers in bands so narrow often hop as small polarons, which are left out."]}, "run_times": {"this_property": ["HSE06 single point (56 atoms, 18 k-points): 3.2 min on 32 vCPUs (Intel Xeon).", "r²SCAN single point with band energies, 13 runs (56 atoms, 8 k-points): from 11 s (bands at 3 k-points) to 45 s (bands at 27 k-points) on 16 vCPUs, summing to 6.0 min.", "r²SCAN+SOC single point with band energies, 4 runs (56 atoms, 8 k-points, bands at 14 k-points): 2.5 to 4.1 min each on 32 vCPUs (AMD EPYC), summing to 14 min.", "HSE06 single point with band energies, 5 runs (56 atoms, 8 k-points): from 3.5 min (bands at 3 k-points) to 16 min (bands at 17 k-points) on 16 vCPUs, summing to 43 min.", "Together these used 22 vCPU-hours."]}}